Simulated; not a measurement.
{"step": "Ta(CH3)2* → Ta(CH3)* + CH3*", "face": "TaSi₂(10-12)", "about": "Part of a network of reactions for the thermal atomic layer deposition of TaSi2 on itself. The slab was cut from the crystal at rev-vdW-DF2's lattice (a = 4.800, c = 6.586 Å), and is 7.6 Å thick, with its lowest 52% of atoms held and Si outermost. In rev-vdW-DF2 it had the lowest surface energy of 24 endings of 6 low-index faces that aren't polar, each in its smallest cell, at chemical potentials midway between those of the film's equilibria with its two neighbouring solids. In rev-vdW-DF2's tests of this slab with Cl, CO and an adatom, a finer k-mesh than the energies' moved an energy of adsorption by up to 0.009 eV (0.6%), a wider cell (where the site was the same) by 0.01 eV (0.7%), and more held layers by 0.06 eV (3.8%), where the percentages are of those energies' mean size.", "method": "Plane-wave PAW DFT in our DFT code. rev-vdW-DF2 made the structures and vibrations, from starts that learned potentials proposed, and r²SCAN+rVV10, optB88-vdW and RPBE are single points on those structures. optB88-vdW is close kin to rev-vdW-DF2, so their agreement shows little, and RPBE has no dispersion, so it binds large fragments too weakly. A star marks what is adsorbed. Each fragment is alone in its cell on a clean face, where a film that grows is crowded and rough. Energies are electronic, with no zero-point energy unless they say so. The slab is Ta27Si60, with its lowest 45 atoms held, in a cell of 1.53 nm² by 25 Å, with a dipole correction. Its k-mesh is 2×2 shifted for structures and 3×3 shifted for energies, which are extrapolated from a Gaussian smearing of 0.2 eV. Each energy had a search for lower electronic states. rev-vdW-DF2's also tested for a magnet, and the other methods have spin only where it found one. Wavenumbers are with the slab held still, so by the reduced mass the stretch of a bond to one of its atoms is too low, by up to about half where that atom is much the lighter. Reactants and products are each at their lowest found, and apart, from runs that aren't among those timed here. Atoms count as bonded within 1.22 times the sum of their covalent radii plus 0.1 Å, and hollows of different stacking aren't told apart.", "search": "The learned potential PET-MAD began 18 scans and 40 guesses with the bonds half made, and refined the lowest, which it also tried at 24 other places. Another learned potential climbed from 32 copies of the lowest tops. DFT tried 3 of the lowest paths, and a lower one may exist. Moves between sites and conformers are taken to be faster than the step. One calculator jumped between all these structures, which is the likely cause of any warning on its trajectory's energy.", "known_errors": ["Against 15 barriers of small molecules on Ru, Rh, Ir and NiAl, derived from measurements (three are those of functionals that match molecular beams, one of them RPBE), the mean absolute error was 0.41 eV (46% of the mean size) in rev-vdW-DF2, 0.50 (55%) in r²SCAN+rVV10, 0.35 (39%) in optB88-vdW and 0.16 (18%) in RPBE. On average rev-vdW-DF2 put the 7 from the gas 0.56 eV (77%) too low, the 5 splittings on the surface 0.29 eV (31%) too low and the 3 recombinations 0.28 eV (22%) too high. In rev-vdW-DF2, 29 differences between them of over 0.2 eV (0.87 on average) were 58% off, and 86% had the right sign. So rev-vdW-DF2 missed our pass mark (0.2 eV and 25%, with differences under 50% off and 85% right in sign). RPBE met it. Trends between faces are barely tested. No measured case had a halogen, a precursor or a large ligand, or was on Mo or a silicide.", "In all 26 whole reactions that were checked against tabulated enthalpies (of metal halides, carbonyls and RuO₄), all four methods put the way from the gaseous precursor to the film too far uphill, by a mean 1.6 to 1.9 eV a molecule (47% to 57% of the mean size). Their spread doesn't show this error, and how it's shared among the steps is unknown.", "A random 162 steps were searched again on PET-MAD alone, about three times as hard and from another seed. In rev-vdW-DF2 its top was over 0.1 eV lower (about 14% of a typical barrier) in 24, and that much higher in 11. Only 10 of the lower ones were converged saddles that lead to the products, and those were at most 0.5 eV lower.", "As a test of the program alone, VASP made r²SCAN+rVV10 single points on the same structures for 1099 steps of smaller fragments without spin. Its barriers differed from our DFT code's by a mean 0.004 eV (0.6% of their mean size), and by at most 0.03."], "outcome": "The top is a saddle that was converged on DFT's forces, with a negative curvature along its mode. DFT relaxations from its two sides gave the structures before and after it. Those could stop at 0.05 eV/Å, so either may be a shelf and no true minimum.", "top_above_the_reactants_eV": {"rev-vdW-DF2": 0.23, "r²SCAN+rVV10": 0.28, "optB88-vdW": 0.21, "RPBE": 0.14, "range": "0.14 eV, 65% of their mean size (0.07 eV without RPBE)"}, "reaction_energy_eV": {"rev-vdW-DF2": -0.49, "r²SCAN+rVV10": -0.6, "optB88-vdW": -0.48, "RPBE": -0.54, "range": "0.12 eV, 23% of their mean size (0.12 eV without RPBE)", "signs": "agree"}, "rates": {"about": "By transition-state theory, at kT/h over the highest in free energy of the top and the two sides, with no tunnelling, diffusion or count of equivalent paths. Where two fragments meet, a constant is per site, and is to be multiplied by both coverages. The adsorbate's atoms vibrate harmonically on a rigid slab, with imaginary modes and those under 50 cm⁻¹ raised to that, which understates the entropy of what is loosely bound.", "°C": [200, 300, 400], "forward": {"rev-vdW-DF2_zero_point_change_to_the_top_eV": 0.0, "rev-vdW-DF2_prefactor_over_the_top_at_300_°C_per_s": "3.5e+12", "log10_rate_constant_per_s": {"rev-vdW-DF2": [10.1, 10.5, 10.8], "r²SCAN+rVV10": [9.6, 10.1, 10.5], "optB88-vdW": [10.3, 10.7, 11.0], "RPBE": [11.0, 11.3, 11.5], "range": [1.4, 1.2, 1.0], "range_without_RPBE": [0.7, 0.6, 0.5]}}, "backward": {"rev-vdW-DF2_zero_point_change_to_the_top_eV": -0.01, "rev-vdW-DF2_prefactor_over_the_top_at_300_°C_per_s": "2.3e+12", "log10_rate_constant_per_s": {"rev-vdW-DF2": [4.7, 6.1, 7.0], "r²SCAN+rVV10": [3.2, 4.8, 5.9], "optB88-vdW": [5.1, 6.4, 7.3], "RPBE": [5.2, 6.4, 7.3], "range": [2.0, 1.6, 1.4], "range_without_RPBE": [1.9, 1.6, 1.4]}}}, "in_rev-vdW-DF2": {"apart": {"Ta(CH3)2*": "Ta to 5 Si and 2 Ta; C to 1 Ta; H to 1 Ta", "Ta(CH3)*": "Ta to 5 Si and 2 Ta", "CH3*": "C to 1 Si and 1 Ta; H to 1 Ta"}, "along_the_path": {"before": {"eV_against_the_top_on_the_structures_mesh": -0.22, "parting_Ta1–C2_Å": 2.17, "bonded": "Ta to 5 Si and 2 Ta; C to 1 Ta; H to 1 Ta"}, "top": {"eV_against_the_top_on_the_structures_mesh": 0.0, "parting_Ta1–C2_Å": 2.26, "bonded": "Ta to 5 Si and 2 Ta"}, "after": {"eV_against_the_top_on_the_structures_mesh": -0.62, "parting_Ta1–C2_Å": 3.62, "bonded": "Ta to 5 Si and 2 Ta; C to 1 Si"}}, "at_the_top": {"bonds_to_the_slab_Å": {"Ta1–Si(s)": [2.59, 2.62, 2.7, 2.72, 2.84], "Ta1–Ta(s)": [3.22, 3.29]}, "own_bonds_Å": {"Ta1–C2": 2.26, "C2–H3": 1.11, "C2–H4": 1.11, "C2–H5": 1.1, "Ta1–C6": 2.19, "C6–H7": 1.11, "C6–H8": 1.1, "C6–H9": 1.1}, "bader_charge_e": 0.49, "bader_charges_e": {"Ta1": 1.39, "C2": -0.47, "H3": 0.02, "H4": -0.0, "H5": 0.02, "C6": -0.45, "H7": -0.01, "H8": -0.0, "H9": 0.01}, "work_function_eV": {"clean": 4.94, "with_it": 4.72}, "d_band_centre_of_the_bonded_atoms_when_clean_eV": 0.62, "largest_move_of_a_slab_atom_Å": 0.22, "wavenumbers_cm-1": "39i 80 95 101 124 147 183 200 278 381 451 478 503 559 584 1132 1160 1344 1361 1365 1387 2865 2886 2927 2957 2972 3021", "structure_Å": "Ta1 0.00 0.00 0.98; C2 0.16 -1.87 2.25; H3 1.17 -1.65 2.67; H4 0.17 -2.95 2.04; H5 -0.60 -1.71 3.03; C6 0.23 1.06 2.89; H7 -0.69 0.85 3.46; H8 1.09 0.67 3.47; H9 0.34 2.16 2.84; Si(s) -0.20 0.15 -1.63; Ta(s) 0.57 2.71 -0.79; Ta(s) -2.60 -0.81 -0.74; Si(s) 1.64 -1.41 -0.67; Si(s) 2.32 0.96 -0.03; Si(s) -0.84 -2.51 -0.05; Si(s) -1.83 1.60 0.10"}}, "run_times": ["a search for a fragment's poses with the learned potential PET-MAD (96 atoms): 1,900 s on 16 vCPUs (Intel Xeon).", "a search for a step's saddles with the learned potential PET-MAD (96 atoms): 1,540 s on 16 vCPUs (Intel Xeon).", "rev-vdW-DF2 search for a saddle and its ends in our DFT code, with the learned potential PET-MAD choosing the steps, 2 runs (96 atoms): 705 to 1,283 s each on 16 vCPUs (AMD EPYC).", "rev-vdW-DF2 relaxation of a slab in our DFT code (87 atoms): 36 s on 16 vCPUs (AMD EPYC).", "rev-vdW-DF2 single point on a slab in our DFT code, with a search for lower electronic states, 3 runs (87 to 96 atoms): 24 to 328 s each on 16 vCPUs (AMD EPYC).", "r²SCAN+rVV10 single point on a slab in our DFT code, with a search for lower electronic states, 2 runs (87 to 96 atoms): 135 to 228 s each on 16 vCPUs (AMD EPYC).", "optB88-vdW single point on a slab in our DFT code, with a search for lower electronic states, 2 runs (87 to 96 atoms): 43 to 88 s each on 16 vCPUs (AMD EPYC).", "RPBE single point on a slab in our DFT code, with a search for lower electronic states, 2 runs (87 to 96 atoms): 48 to 70 s each on 16 vCPUs (AMD EPYC).", "searches for saddles and their ends with a learned potential, and not DFT (96 atoms): 10 s on one shared H100.", "rev-vdW-DF2 force constants of an adsorbate by finite differences in our DFT code, 2 runs (96 atoms): 770 to 846 s each on 16 vCPUs (AMD EPYC)."]}